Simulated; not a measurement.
{"material": "amorphous SiO₂/largely crystalline HfO₂ with an oxide layer of 50% Tb and 50% Zr", "family": "dipole layers between amorphous silica and largely crystalline hafnia", "design": {"dopant": "Zr", "codopant": "Tb", "share": 50}, "added_cations_1e14_per_cm2": {"Tb": 3.63, "Zr": 3.63}, "method": "Learned potentials made this structure. NEP89 quenched the two films, and PET-MAD relaxed them, and then, with every mass set to 25 u, melted the middle of the stack at 5000 K, held it at 3200 K for 4.5 ps, cooled it to 1400 K in 9 ps and then to 100 K, and relaxed it. r²SCAN in our DFT code at 500 eV (PAW, Γ point, dipole correction) then relaxed it for up to 12 steps, towards 0.12 eV/Å. Atoms tagged 0 stayed where the potentials put them, and those tagged 2 moved as one body. The undoped stacks' and crystalline oxides' values were calculated beforehand in our DFT code, with the same PAW files. A threshold shift is the vacuum step of a blank, which is the same stack with a layer of HfO₂, less this stack's. The learned potential is poor for open 4f shells, so it melted Y in place of Tb, and only the DFT relaxation tells the two apart. There Tb is trivalent, with its 4f electrons held in the core, so their levels are left out of the gap.", "check_against_measurements": "This method missed its check: for six elements, differences between mean shifts were 0.32 V off, where 0.25 was allowed and predicting no change gives 0.44. That supports a large change's direction, and not its size. The other quantities are unchecked. No measured shift was compared for Tb. No measured shift was compared for Zr.", "limits": "There is no silicon channel, gate metal or fixed charge, and the layer was put at the interface by hand. The potentials have no explicit long-range electrostatics. PET-MAD's energies favour large dipoles more than r²SCAN's do, so it probably exaggerates differences between layers. The slab's free faces can set its gap. The melt's height is fixed by an assumed volume for each oxide, which the added thickness mostly repeats.", "note": "This is one small glass. Its step scatters from glass to glass by 0.6 to 1.2 V, depending on the layer, so only the mean of many is a prediction. A state's shares are as our DFT code divides it among the atoms, and another division would give other shares.", "caution": "Some of these results are doubtful; see the notes after them.", "zero_of_the_shifts": "The blank only adds HfO₂ to HfO₂, which should shift nothing, yet its vacuum step lies 0.26 ± 0.05 V from that of the stack with no layer, for an unknown cause. So the zero of these shifts is unsure by about that much, and those from the blank were mostly more negative than the measured ones.", "threshold_shift_of_all_cells_V": {"mean": -0.348, "standard_error": 0.06, "cells": 125, "mean_from_the_stack_with_no_layer": -0.085}, "r2SCAN": {"vacuum_step_hafnia_less_silica_eV": -1.76, "slab_gap_eV": 3.956, "highest_filled_state_shares": {"Si": 0.01, "O": 0.95, "Hf": 0.02, "Zr": 0.01, "Tb": 0.02}, "lowest_empty_state_shares": {"Si": 0.0, "O": 0.39, "Hf": 0.6, "Zr": 0.0, "Tb": 0.0}, "threshold_shift_V": -0.262, "largest_force_left_eV_per_angstrom": 0.069, "dopants": {"Tb": {"effective_coordination_number": 5.8, "oxygen_bond_angstrom": 2.297, "share_of_its_oxygens_on_Si": 0.24, "share_of_its_oxygens_on_Hf": 0.72}, "Zr": {"effective_coordination_number": 4.8, "oxygen_bond_angstrom": 2.069, "share_of_its_oxygens_on_Si": 0.53, "share_of_its_oxygens_on_Hf": 0.47}}, "Si_O_Si_bridges": 42, "oxygens_on_one_Si": 12, "O_O_bonds": 0}, "structure_from_the_learned_potentials": {"cell_angstrom": [10.5, 10.5, 29.0], "elements": "Si O Si O Si O Si Si O O O Si O Si O O O Si O O O O Si O Si O O O O Si O O O O O O Si Si Si Si Si O O O O O Si O O O O O O O O O Si O O O Si Si O O O Si O Si O O Si Si O O Hf Hf O O Hf O Hf O O O O Hf Hf O Hf O Hf O O Hf O O O O O Hf O Hf O O O O Hf O O O O Hf O O Hf O O Hf Hf O O Hf O Hf Hf O Hf O O O Hf O O O Hf O O O O O O Hf Hf O O O O Zr Zr O O O O Zr O O Tb O O Tb O Zr O O Tb Tb", "tags": "0101000011111101111111011001100100101110100001111000001000010100110100101212211221211221122211122111212111112212111122111222121212212212221212221111111111111111111111", "positions_angstrom": [[3.743, 9.258, 7.2], [6.029, 1.695, 10.742], [0.996, 9.025, 6.359], [3.445, 1.742, 10.886], [5.669, 6.847, 7.366], [3.729, 0.395, 7.414], [1.188, 6.043, 6.039], [9.689, 3.949, 5.808], [7.814, 1.378, 12.85], [8.467, 6.694, 14.533], [6.872, 3.579, 12.202], [8.701, 1.018, 9.214], [1.284, 8.066, 10.521], [0.039, 4.866, 11.469], [6.398, 7.084, 8.792], [5.612, 0.168, 13.842], [0.655, 5.58, 15.164], [6.019, 4.7, 11.368], [0.198, 4.563, 9.863], [8.733, 10.014, 9.828], [5.579, 5.837, 12.39], [1.429, 4.583, 12.262], [3.985, 4.706, 6.161], [7.806, 2.625, 18.712], [2.497, 0.545, 11.528], [5.349, 4.508, 5.235], [6.988, 3.467, 7.069], [8.632, 2.068, 10.458], [1.253, 1.159, 12.43], [10.188, 5.199, 8.474], [9.614, 4.097, 7.435], [7.102, 9.592, 11.991], [8.946, 6.193, 8.758], [3.477, 3.138, 6.399], [10.215, 6.451, 11.617], [4.702, 2.614, 8.481], [4.667, 5.857, 13.755], [7.139, 10.48, 13.344], [4.694, 2.448, 10.135], [4.295, 1.884, 7.096], [7.39, 2.192, 11.502], [2.595, 9.152, 6.051], [4.532, 5.652, 7.411], [8.241, 4.316, 5.103], [0.747, 9.041, 7.97], [4.766, 3.987, 10.655], [0.396, 7.868, 11.879], [7.938, 7.607, 10.69], [9.634, 8.966, 12.052], [8.18, 1.117, 6.064], [0.695, 7.567, 5.692], [9.844, 1.242, 8.074], [0.072, 10.287, 5.871], [0.232, 5.026, 5.222], [1.893, 10.433, 10.114], [2.716, 5.594, 5.636], [6.854, 4.629, 5.917], [5.634, 1.477, 6.284], [7.288, 1.22, 8.475], [3.834, 4.466, 13.896], [9.772, 1.103, 6.422], [8.325, 9.085, 11.079], [5.046, 8.304, 6.864], [3.22, 8.6, 8.593], [7.106, 5.148, 10.282], [7.633, 6.494, 9.605], [6.85, 6.189, 6.427], [1.77, 9.034, 9.294], [0.929, 5.877, 7.65], [10.278, 2.436, 5.624], [0.985, 1.555, 14.012], [7.044, 1.832, 6.979], [5.648, 6.479, 18.072], [3.106, 3.08, 21.885], [1.642, 9.871, 16.47], [1.857, 6.572, 23.471], [5.96, 4.826, 23.895], [2.736, 8.138, 16.097], [1.39, 10.314, 19.865], [0.71, 4.822, 23.897], [1.857, 3.074, 23.471], [0.318, 2.797, 18.126], [8.355, 3.073, 21.885], [2.588, 9.728, 18.345], [10.18, 1.257, 20.243], [9.769, 8.322, 22.367], [7.107, 3.074, 23.472], [0.207, 8.329, 16.224], [1.071, 3.066, 19.893], [0.713, 8.322, 23.891], [4.519, 8.326, 22.367], [5.634, 10.076, 22.081], [2.849, 6.831, 18.601], [3.957, 5.03, 18.323], [0.229, 10.331, 18.058], [0.712, 1.324, 23.894], [8.354, 6.577, 21.884], [8.099, 10.308, 18.587], [0.436, 8.325, 20.206], [1.553, 6.532, 16.647], [3.153, 4.827, 23.843], [6.463, 6.562, 20.032], [0.383, 6.57, 22.081], [5.838, 1.308, 20.356], [7.882, 4.765, 16.446], [0.257, 6.522, 18.206], [6.562, 9.925, 19.985], [5.686, 1.308, 16.432], [0.385, 3.074, 22.081], [3.104, 10.073, 21.883], [8.307, 1.384, 16.483], [9.77, 4.822, 22.368], [10.492, 4.84, 20.373], [7.716, 8.072, 19.757], [6.935, 10.166, 16.638], [0.822, 7.995, 13.433], [8.404, 1.328, 23.843], [1.856, 10.072, 23.468], [9.368, 1.459, 18.238], [0.031, 2.875, 14.242], [4.902, 4.891, 20.276], [9.77, 1.325, 22.367], [5.962, 1.324, 23.896], [7.106, 6.575, 23.47], [6.374, 3.28, 19.944], [3.154, 8.324, 23.842], [1.25, 6.355, 19.941], [3.154, 1.326, 23.836], [5.104, 8.358, 20.274], [8.401, 4.825, 23.84], [4.519, 4.825, 22.368], [7.479, 4.942, 19.965], [8.405, 8.325, 23.843], [8.354, 10.076, 21.886], [6.92, 2.925, 16.78], [5.633, 3.075, 22.082], [3.104, 6.575, 21.884], [5.962, 8.327, 23.894], [2.92, 5.025, 16.598], [0.381, 10.073, 22.081], [2.307, 1.5, 19.974], [4.522, 1.324, 22.365], [7.108, 10.074, 23.472], [5.633, 6.576, 22.08], [3.821, 7.22, 13.706], [8.027, 9.792, 14.517], [2.397, 2.312, 14.482], [7.074, 6.559, 16.162], [4.071, 9.133, 14.297], [5.668, 5.922, 15.014], [5.408, 3.564, 18.092], [3.282, 0.056, 15.469], [5.537, 8.737, 15.821], [9.574, 8.319, 14.546], [3.297, 10.049, 12.524], [0.578, 0.286, 14.941], [4.276, 8.391, 17.832], [2.364, 4.539, 19.454], [9.319, 4.159, 12.185], [4.626, 2.007, 14.687], [6.562, 3.156, 14.822], [1.786, 4.289, 14.164], [8.041, 8.289, 16.719], [5.708, 9.897, 18.222], [8.519, 4.106, 14.128], [9.449, 8.408, 18.399]]}, "structure_after_r2SCAN": {"cell_angstrom": [10.5, 10.5, 29.0], "elements": "Si O Si O Si O Si Si O O O Si O Si O O O Si O O O O Si O Si O O O O Si O O O O O O Si Si Si Si Si O O O O O Si O O O O O O O O O Si O O O Si Si O O O Si O Si O O Si Si O O Hf Hf O O Hf O Hf O O O O Hf Hf O Hf O Hf O O Hf O O O O O Hf O Hf O O O O Hf O O O O Hf O O Hf O O Hf Hf O O Hf O Hf Hf O Hf O O O Hf O O O Hf O O O O O O Hf Hf O O O O Zr Zr O O O O Zr O O Tb O O Tb O Zr O O Tb Tb", "tags": "0101000011111101111111011001100100101110100001111000001000010100110100101212211221211221122211122111212111112212111122111222121212212212221212221111111111111111111111", "positions_angstrom": [[3.743, 9.258, 7.2], [6.123, 1.771, 10.73], [0.996, 9.025, 6.359], [3.532, 1.692, 10.856], [5.669, 6.847, 7.366], [3.729, 0.395, 7.414], [1.188, 6.043, 6.039], [9.689, 3.949, 5.808], [7.953, 1.455, 12.769], [8.726, 6.778, 14.404], [6.955, 3.66, 12.164], [8.707, 0.997, 9.193], [1.313, 7.989, 10.451], [0.162, 4.822, 11.41], [6.398, 7.084, 8.792], [5.781, 0.251, 13.738], [0.968, 5.705, 15.054], [6.06, 4.715, 11.293], [0.286, 4.557, 9.81], [8.762, 9.982, 9.778], [5.695, 5.955, 12.217], [1.582, 4.583, 12.163], [3.985, 4.706, 6.161], [8.179, 2.752, 18.56], [2.57, 0.53, 11.513], [5.349, 4.508, 5.235], [6.988, 3.467, 7.069], [8.713, 2.084, 10.39], [1.347, 1.196, 12.398], [10.188, 5.199, 8.474], [9.614, 4.097, 7.435], [7.202, 9.617, 11.939], [8.946, 6.193, 8.758], [3.477, 3.138, 6.399], [10.287, 6.39, 11.648], [4.702, 2.614, 8.481], [4.879, 5.944, 13.638], [7.303, 10.556, 13.243], [4.749, 2.452, 10.127], [4.295, 1.884, 7.096], [7.505, 2.293, 11.45], [2.595, 9.152, 6.051], [4.532, 5.652, 7.411], [8.241, 4.316, 5.103], [0.747, 9.041, 7.97], [4.77, 3.984, 10.676], [0.47, 7.821, 11.83], [7.951, 7.561, 10.699], [9.71, 8.919, 11.983], [8.18, 1.117, 6.064], [0.695, 7.567, 5.692], [9.844, 1.242, 8.074], [0.072, 10.287, 5.871], [0.232, 5.026, 5.222], [1.908, 10.392, 10.143], [2.716, 5.594, 5.636], [6.854, 4.629, 5.917], [5.634, 1.477, 6.284], [7.288, 1.22, 8.475], [4.078, 4.531, 13.776], [9.772, 1.103, 6.422], [8.389, 9.041, 11.03], [5.046, 8.304, 6.864], [3.22, 8.6, 8.593], [7.116, 5.074, 10.145], [7.63, 6.475, 9.586], [6.85, 6.189, 6.427], [1.778, 9.02, 9.282], [0.929, 5.877, 7.65], [10.278, 2.436, 5.624], [1.166, 1.666, 13.964], [7.044, 1.832, 6.979], [6.021, 6.596, 17.9], [3.594, 3.206, 21.723], [1.96, 9.992, 16.372], [2.345, 6.698, 23.31], [6.448, 4.953, 23.734], [3.082, 8.273, 15.948], [1.75, 10.453, 19.734], [1.198, 4.949, 23.736], [2.346, 3.2, 23.31], [0.704, 2.922, 17.932], [8.843, 3.2, 21.724], [2.92, 9.802, 18.236], [10.567, 1.404, 20.076], [10.257, 8.448, 22.206], [7.595, 3.201, 23.31], [0.558, 8.434, 16.124], [1.445, 3.185, 19.709], [1.201, 8.449, 23.73], [5.008, 8.452, 22.205], [6.122, 10.202, 21.92], [3.233, 6.942, 18.47], [4.324, 5.15, 18.173], [0.587, 10.471, 17.938], [1.2, 1.451, 23.733], [8.842, 6.704, 21.723], [8.485, 10.439, 18.412], [0.799, 8.446, 20.07], [1.908, 6.647, 16.49], [3.641, 4.954, 23.682], [6.858, 6.675, 19.861], [0.871, 6.697, 21.92], [6.232, 1.425, 20.198], [8.118, 4.915, 16.346], [0.653, 6.623, 18.067], [6.974, 10.038, 19.817], [6.027, 1.393, 16.303], [0.873, 3.201, 21.919], [3.592, 10.2, 21.722], [8.648, 1.519, 16.317], [10.258, 4.949, 22.207], [10.897, 4.957, 20.209], [8.105, 8.186, 19.577], [7.29, 10.292, 16.485], [0.968, 8.042, 13.348], [8.892, 1.454, 23.681], [2.344, 10.199, 23.307], [9.737, 1.603, 18.048], [0.248, 3.006, 14.208], [5.301, 5.036, 20.112], [10.258, 1.451, 22.206], [6.45, 1.451, 23.735], [7.594, 6.701, 23.309], [6.741, 3.4, 19.777], [3.642, 8.451, 23.68], [1.653, 6.475, 19.782], [3.642, 1.452, 23.675], [5.524, 8.469, 20.115], [8.889, 4.952, 23.678], [5.008, 4.952, 22.206], [7.861, 5.046, 19.865], [8.893, 8.451, 23.682], [8.842, 10.202, 21.724], [7.232, 3.026, 16.645], [6.121, 3.201, 21.921], [3.592, 6.701, 21.723], [6.45, 8.454, 23.732], [3.279, 5.147, 16.461], [0.869, 10.2, 21.92], [2.683, 1.624, 19.815], [5.01, 1.451, 22.204], [7.596, 10.201, 23.311], [6.121, 6.703, 21.918], [3.998, 7.282, 13.647], [8.231, 9.907, 14.404], [2.615, 2.389, 14.353], [7.309, 6.704, 16.027], [4.297, 9.202, 14.221], [5.964, 6.015, 14.826], [5.74, 3.658, 17.952], [3.585, 0.191, 15.4], [5.871, 8.808, 15.696], [9.788, 8.421, 14.506], [3.388, 10.052, 12.514], [0.804, 0.417, 14.933], [4.634, 8.526, 17.703], [2.761, 4.641, 19.31], [9.456, 4.036, 12.063], [4.865, 2.112, 14.582], [6.808, 3.283, 14.725], [2.027, 4.37, 14.048], [8.422, 8.403, 16.513], [6.094, 10.021, 18.084], [8.721, 4.274, 14.04], [9.845, 8.528, 18.232]]}, "notes_on_the_results": {"known_limit": "Where our DFT code holds a lanthanide's 4f shell in the core, it uses pslibrary's PAW files with an added f projector. That projector was set by agreement with VASP, so a repeat in VASP isn't wholly independent. "}, "run_times": ["melt and quench of 2 cells with the learned potential PET-MAD, 64 runs (166 atoms): 2,493 to 5,575 s each on 4 vCPUs (AMD EPYC, Intel Xeon).", "r²SCAN relaxation in our DFT code, 127 runs (166 atoms): 112 to 939 s each on 16 vCPUs (AMD EPYC, Intel Xeon).", "HSE06 single point in our DFT code, 4 runs (166 atoms): 434 to 899 s each on 16 vCPUs (AMD EPYC, Intel Xeon)."]}